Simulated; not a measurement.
{"formula": "GaAs", "space_group": "F-43m", "property": "a dopant's or impurity's charge states, levels and formation energy", "of": {"defect": "Gd on Ga's site"}, "series": ["Guests on Ga's site in GaAs (F-43m)", "Gd on Ga's site in different crystals"], "results": {"r²SCAN": {"method": {"name": "r²SCAN supercell at one k-point, searched from several starting structures in PBEsol, corrected for its size, and set against HSE06's band edges, with the 4f electrons of Gd held in the core, as many as Gd³⁺ has", "program": "VASP 6.6.1 for the supercells and the alignment of the band edges, and our DFT code for the host's permittivities, gap in HSE06 and competing phases, with our own scripts for the search, the relaxations and the size correction", "known_error": "As it's run here, against 16 measured levels of s and p elements on a site (12 in Si or Ge), this method was 0.09 eV off on average, or 7% of the gap (34% at worst), where guessing mid-gap is 31% off. That passed our mark. It gave no value for 2 more. The tests of the method as it's run here weren't blind: the calculation, and our rules for which values count, were refined after results on those cases had been seen, though nothing was fitted to them. Any level at which the 4f shell of Gd gains or loses an electron is missing, and so is any charge that needs one. Formation energies were checked only for 8 interstitial 3d metals in Si, and were 0.43 eV (16%) from measured ones on average, and mostly too low.", "formation_energies": "They are VASP's, and aren't shifted to our DFT code's, since no repeat in that code gave one. Only one of the host's elements is set by our DFT code's formation energy of the host. VASP's PAW files here are lighter, and on 247 binary compounds such files' formation energies differed from our DFT code's by 2% on average, but by up to 0.6 eV an ion in oxides."}, "values": {"stable_charges": null, "transition_levels": null, "formation_energy_with_fermi_level_at_valence_band_top_eV": null, "formation_energy_with_fermi_level_in_mid_gap_eV": null}}, "HSE06": {"method": {"name": "HSE06 supercell at one k-point, with the atoms relaxed from where r²SCAN left them after a search in PBEsol, and corrected for its size, with the 4f electrons of Gd held in the core, as many as Gd³⁺ has", "program": "Our DFT code, after the semilocal runs in VASP 6.6.1, with our own scripts for the search, the relaxations and the size correction", "known_error": "As it's run here, against 18 measured levels of s and p elements on a site (13 in Si or Ge), this method was 0.08 eV off on average, or 9% of the gap (36% at worst), and mostly too high, where guessing mid-gap is 32% off. That passed our mark. The tests of the method as it's run here weren't blind: the calculation, and our rules for which values count, were refined after results on those cases had been seen, though nothing was fitted to them. Any level at which the 4f shell of Gd gains or loses an electron is missing, and so is any charge that needs one."}, "values": {"stable_charges": null, "transition_levels": null}}, "DD-RSH-CAM": {"method": {"name": "DD-RSH-CAM supercell at one k-point, with the atoms relaxed from where r²SCAN left them after a search in PBEsol, and corrected for its size, with the 4f electrons of Gd held in the core, as many as Gd³⁺ has", "program": "Our DFT code, after the semilocal runs in VASP 6.6.1, with our own scripts for the search, the relaxations and the size correction", "known_error": "As it's run here, against 16 measured levels of s and p elements on a site (13 in Si or Ge), this method was 0.10 eV off on average, or 10% of the gap (42% at worst), and mostly too high, where guessing mid-gap is 31% off. That passed our mark. It gave no value for 2 more. The tests of the method as it's run here weren't blind: the calculation, and our rules for which values count, were refined after results on those cases had been seen, though nothing was fitted to them. Any level at which the 4f shell of Gd gains or loses an electron is missing, and so is any charge that needs one."}, "values": {"stable_charges": null, "transition_levels": null}}}, "explaining_quantities": {"about": "These are for the first supercell, and the charges that came out stable, except those whose energy is only an estimate. Each functional relaxes from the last one's structure, and stops once it's predicted to gain under 8 meV more (16 in r²SCAN, after its first step), so distances may be a few hundredths of an Å off its own minimum, or still the last one's. One k-point can split bonds that should be equal, by as much as 6% for a soft centre in a narrow gap, and so a splitting of that size doesn't show a real distortion. A guest's move off its site may be false too. Orbitals are Kohn–Sham ones at the supercell's one k-point, which misses the band edges, and count from that functional's own valence-band top with no correction for the cell's charge, so they aren't transition levels. The nearest atoms needn't all be bonded.", "host_band_edges_on_r²SCAN's_structure_with_the_mean_potentials_aligned": {"r²SCAN": {"valence_band_top_eV": 0.0, "conduction_band_bottom_eV": 0.93}, "HSE06": {"valence_band_top_eV": -0.17, "conduction_band_bottom_eV": 1.19}}, "r²SCAN": {"moments_and_shares": "within VASP's atomic spheres", "nearest_atoms_of_the_replaced_atom_Å": {"As": [2.45, 2.45, 2.45, 2.45]}, "by_charge": {"0": {"is_settled": false, "nearest_atoms_Å": {"As": [2.66, 2.66, 2.68, 3.18], "Ga": [3.29]}, "largest_move_of_a_host_atom_Å": 0.48, "the_cell's_moment_μB": 0, "highest_filled_orbital": {"eV": -0.06, "percent_on_the_guest": 10}, "lowest_empty_orbital": {"eV": 1.82, "percent_on_the_guest": 4}}}}, "HSE06": {"moments_and_shares": "Hirshfeld's and Voronoi's, in our DFT code", "nearest_atoms_of_the_replaced_atom_Å": {"As": [2.45, 2.45, 2.45, 2.45]}, "by_charge": {"+2": {"is_settled": false, "nearest_atoms_Å": {"As": [2.79, 2.79, 2.9, 2.9]}, "guest_off_its_site_Å": 1.06, "largest_move_of_a_host_atom_Å": 0.75, "the_cell's_moment_μB": 0, "highest_filled_orbital": {"eV": -0.34, "percent_on_the_guest": 1}, "lowest_empty_orbital": {"eV": 0.77, "percent_on_the_guest": 8}}, "0": {"is_settled": false, "nearest_atoms_Å": {"As": [2.67, 2.67, 2.68, 3.12], "Ga": [3.33]}, "largest_move_of_a_host_atom_Å": 0.5, "the_cell's_moment_μB": 0, "highest_filled_orbital": {"eV": -0.11, "percent_on_the_guest": 5}, "lowest_empty_orbital": {"eV": 2.27, "percent_on_the_guest": 3}}}}, "DD-RSH-CAM": {"moments_and_shares": "Hirshfeld's and Voronoi's, in our DFT code", "nearest_atoms_of_the_replaced_atom_Å": {"As": [2.45, 2.45, 2.45, 2.45]}, "by_charge": {"+2": {"is_settled": false, "nearest_atoms_Å": {"As": [2.79, 2.79, 2.88, 2.88]}, "guest_off_its_site_Å": 1.09, "largest_move_of_a_host_atom_Å": 0.77, "the_cell's_moment_μB": 0, "highest_filled_orbital": {"eV": -0.32, "percent_on_the_guest": 1}, "lowest_empty_orbital": {"eV": 0.88, "percent_on_the_guest": 8}}, "0": {"is_settled": false, "nearest_atoms_Å": {"As": [2.67, 2.68, 2.69, 3.08], "Ga": [3.33]}, "largest_move_of_a_host_atom_Å": 0.56, "the_cell's_moment_μB": 0, "highest_filled_orbital": {"eV": -0.08, "percent_on_the_guest": 6}, "lowest_empty_orbital": {"eV": 2.32, "percent_on_the_guest": 4}}}}}, "structure": {"host": {"relaxed_in": "r²SCAN", "relaxed_by": "our DFT code", "cell": {"a": 5.668}, "sites": [["Ga", "4a", 0, 0, 0], ["As", "4c", 0.25, 0.25, 0.25]], "starting_structure": "a measured one from the Crystallography Open Database"}, "defect_in_r²SCAN": {"supercell_vectors_Å": [[-8.502, 0.0, 8.502], [0.0, 8.502, 8.502], [-8.502, 8.502, 0.0]], "the_16_nearest_atoms_from_the_guest_by_charge_Å": {"0, not settled": [["As", 2.37, -0.83, -0.89], ["As", -0.89, -0.84, 2.36], ["As", -0.85, 2.39, -0.85], ["As", 1.81, 1.9, 1.8], ["Ga", 0.8, -2.18, -2.26], ["Ga", -2.26, -2.18, 0.8], ["Ga", -2.24, 0.89, -2.24], ["As", -0.7, -3.45, -0.7], ["As", -3.52, -0.64, -0.71], ["As", -0.7, -0.64, -3.52], ["Ga", 0.69, -2.16, 3.59], ["Ga", 3.6, -2.16, 0.69], ["Ga", -2.21, 0.76, 3.59], ["Ga", 3.59, 0.76, -2.21], ["Ga", -2.2, 3.64, 0.69], ["Ga", 0.7, 3.64, -2.2]]}}}, "notes": {"on all the methods": ["Charges from +2 to −2 were calculated, in a supercell of 54 atoms whose images lie 12.0 Å apart. There, at one mean-value k-point, away from Γ, VASP relaxed 20 defect structures with PBEsol, and then, with r²SCAN, the best at each charge that the defect held. A relaxation stops, often at its first step in the second functional, once it is predicted to gain under 4 meV more in the first or 8 meV in the second (16 after its first step), and that gain is counted. One that runs out of steps may have up to 50 meV left. The size correction (after Kumagai and Oba) uses a static permittivity of 13.6.", "An electron that might trap itself beside it wasn't sought.", "Only the nearest neighbours are listed, so longer bonds may be left out.", "Every value leaves out spin–orbit coupling, which in r²SCAN narrows the host's gap by 0.11 eV (11%).", "The host was relaxed with its symmetry kept. On a coarser k-mesh that both codes took, VASP's gap with the supercell's PAW files differs from our DFT code's in HSE06 by −0.016 eV (−1.2%), and in DD-RSH-CAM by −0.075 eV (−4.7%). The conduction-band bottom is set by our DFT code's gap, so depths below it from VASP's cells would change by as much against VASP's own.", "DD-RSH-CAM's share of exact exchange comes from the electronic permittivity in r²SCAN, and wasn't made self-consistent. Fitted to the screening in the random-phase approximation on r²SCAN's bands, its inverse range is 1.20 Å⁻¹.", "The search can miss a lower structure. In the quickest 59 settled defects of a random sample, twelve further random starting structures at each charge that they held lowered the least energy at some Fermi level by over 0.1 eV in 8, in r²SCAN's first supercell, and by up to 1.3 eV (26% of that gap). This record's search had no such random structures.", "These energies are the first supercell's alone, at one k-point. ", "To scale any error here, 0.1 eV is 7.4% of this crystal's gap in HSE06. The tests and other runs of ours that the methods' notes cite mostly used earlier builds of the programs."], "on r²SCAN": ["The band edges are HSE06's, by our DFT code, 1.4 eV apart, with the top placed by VASP. Aligned by the mean electrostatic potential, HSE06's valence-band top lies 0.17 eV below r²SCAN's, and its conduction-band bottom 0.25 eV above r²SCAN's, whose gap is 0.93 eV with the supercell's settings. Unless it is said below, a deep level stays put while those edges move, so its depth changes by that edge's shift.", "The defect's levels aren't settled, since the search for a trapped hole found, as its lowest, one that has at most a quarter of its orbital on any one atom, and whose depth this method can't give.", "What follows is what came out all the same, and none of it is settled. The states that are counted give no level in the gap.", "At a charge of +2 it can rearrange, but the best such structure that was found misses being stable by 0.19 eV where it comes nearest: it has 4 As at 2.76 to 2.89 Å, where Ga had 4 As at 2.45 Å, and lies 1.0 Å off the site, and 2 As atoms have moved 0.7 Å away from the defect's site.", "Formation energy, not settled: 2.65 eV with the Fermi level in mid-gap (2.65 eV at the valence-band top and 2.65 eV at the conduction-band bottom), under the conditions of growth that favour the defect most, with chemical potentials, counted from the elements at 0 K, of −2.70 eV for Gd and 0.00 eV for Ga, in equilibrium with solid GdAs from the Materials Project.", "The 4f electrons of Gd are held in the core, so any band edge, level or trapping that they would bring is left out.", "These further numbers aren't settled. A state at a charge of +1 isn't counted, since a carrier might trap itself more deeply. If it is counted, then by r²SCAN's own states, at +2, +1, 0, −1 and −2, (+1/0) lies 0.03 eV above the valence-band top. A carrier in a wide orbital is counted from its band edge there, and moves with it from r²SCAN to HSE06. The energy of a hole in a wide orbital depends on the cell. At its one k-point, the perfect crystal's highest filled level lies 0.12 eV below the valence-band top. At a charge of +1 the search for a trapped hole found one that is bound by 0.21 eV, but only 23% of it lies on its leading atom. The distortion that traps the hole costs 0.17 eV, so that its light would peak at 0.98 eV.", "The chemical potentials rest on energies at 0 K in r²SCAN, by our DFT code, of the elements, the host and any competing phases, each relaxed within its symmetry and searched for lower magnetic states in small cells. Those phases were picked from lists of known and predicted crystals by earlier calculations and learned potentials' estimates, so one may have been missed. Unmeasured cells that seem to be only the host with a little of the guest weren't counted.", "The formation energy depends only on the difference between the two chemical potentials, and other pairs may give the same.", "In our DFT code's runs too the 4f electrons of Gd were held in the core, which can put a potential that is counted from the metal some tenths of an eV off."], "on HSE06": ["The defect's levels aren't settled, since the search for a trapped hole found, as its lowest, one that has at most a quarter of its orbital on any one atom, and whose depth this method can't give. What follows is what came out all the same, and none of it is settled.", "Our DFT code then relaxed the perfect cell and five of the defect's structures in HSE06, on the same lattice. The perfect cell's atoms hardly moved. The valence-band top is the perfect cell's highest level, moved by HSE06's step from its k-point to the true top, and the gap of 1.4 eV is HSE06's by our DFT code.", "At each structure's end our DFT code searched for a lower electronic state, with the net spin free. The atoms were held in that search, so it can miss a state that is lower only once they have moved. At a charge of −2 the state that counts is that search's, with opposed moments and no net spin, and lies 0.04 eV below the state with two unpaired electrons from which the search began, which is part of its gain on relaxing.", "As the Fermi level rises through the gap, the defect's charge goes from +2 to 0. (+2/0) lies 0.06 eV above the valence-band top and 1.29 eV below the conduction-band bottom. It takes more than one electron at once, and there the charge +1 lies at most 0.06 eV higher (which is what a free hole adds to the charge of 0), so the size of any negative U isn't known.", "Counting from the valence-band top, the study from r²SCAN's energies, in the same gap, has no level in the gap.", "At a charge of 0, it has 4 As at 2.67 to 3.12 Å, where Ga had 4 As at 2.45 Å, and lies 1.2 Å off the site. At a charge of +2, it has 4 As at 2.79 to 2.90 Å, where Ga had 4 As at 2.45 Å, and lies 1.1 Å off the site, and 2 As atoms have moved 0.7 to 0.8 Å away from the defect's site.", "The defect's own relaxation in HSE06 gained 0.01 eV at +2, 0.02 eV at 0, 0.01 eV at −1 and 0.05 eV at −2.", "The 4f electrons of Gd are held in the core, so any band edge, level or trapping that they would bring is left out. That near the valence-band top, and at so high a charge, (+2/0) may not lie in the gap at all, given the error of the correction for the cell's size.", "These further numbers aren't settled. A state at a charge of +1 isn't counted, since a carrier is held only weakly or loosely, and a distortion that wasn't calculated might trap it. If it is counted, then by HSE06's own states, at +2, +1, 0, −1 and −2, (+1/0) lies 0.13 eV above the valence-band top. The energy of a hole in a wide orbital depends on the cell. At its one k-point, the perfect crystal's highest filled level lies 0.19 eV below the valence-band top, and the hole gains up to 0.11 eV by exchange with itself.", "This Gd has no valence electron left to give once the defect's charge is 0, so at +2 the further holes are on the host's atoms."], "on DD-RSH-CAM": ["The defect's levels aren't settled, since the search for a trapped hole found, as its lowest, one that has at most a quarter of its orbital on any one atom, and whose depth this method can't give. What follows is what came out all the same, and none of it is settled.", "Our DFT code then relaxed the perfect cell and five of the defect's structures in DD-RSH-CAM, on the same lattice. The perfect cell's atoms hardly moved. The valence-band top is the perfect cell's highest level, moved by DD-RSH-CAM's step from its k-point to the true top, and the gap of 1.6 eV is DD-RSH-CAM's by our DFT code. DD-RSH-CAM's share of exact exchange falls from 100% at short range to 9% at long range, which is the inverse of the crystal's electronic permittivity, and is half way between at 0.4 Å.", "At each structure's end our DFT code searched for a lower electronic state, with the net spin free. The atoms were held in that search, so it can miss a state that is lower only once they have moved. At a charge of −2 the state that counts is that search's, with opposed moments and no net spin, and lies 0.04 eV below the state with two unpaired electrons from which the search began, which is part of its gain on relaxing.", "As the Fermi level rises through the gap, the defect's charge goes from +2 to 0. (+2/0) lies 0.16 eV above the valence-band top and 1.41 eV below the conduction-band bottom. It takes more than one electron at once, and there the charge +1 lies at most 0.16 eV higher (which is what a free hole adds to the charge of 0), so the size of any negative U isn't known.", "Counting from the valence-band top, the study from r²SCAN's energies, in HSE06's gap of 1.4 eV, has no level in the gap.", "At a charge of 0, it has 4 As at 2.67 to 3.08 Å, where Ga had 4 As at 2.45 Å, and lies 1.2 Å off the site. At a charge of +2, it has 4 As at 2.79 to 2.88 Å, where Ga had 4 As at 2.45 Å, and lies 1.1 Å off the site, and 2 As atoms have moved 0.8 Å away from the defect's site.", "The defect's own relaxation in DD-RSH-CAM gained 0.03 eV at +2, 0.02 eV at 0, 0.03 eV at −1 and 0.06 eV at −2.", "The 4f electrons of Gd are held in the core, so any band edge, level or trapping that they would bring is left out. That near the valence-band top, and at so high a charge, (+2/0) may not lie in the gap at all, given the error of the correction for the cell's size.", "These further numbers aren't settled. A state at a charge of +1 isn't counted, since a carrier is held only weakly or loosely, and a distortion that wasn't calculated might trap it. If it is counted, then by DD-RSH-CAM's own states, at +2, +1, 0, −1 and −2, (+2/+1) lies 0.12 eV above the valence-band top, and (+1/0) lies 0.20 eV above the valence-band top. The energy of a hole in a wide orbital depends on the cell. At its one k-point, the perfect crystal's highest filled level lies 0.17 eV below the valence-band top, and the hole gains up to 0.15 eV by exchange with itself.", "This Gd has no valence electron left to give once the defect's charge is 0, so at +2 the further holes are on the host's atoms."]}, "run_times": ["HSE06 single point, with a search for lower states, in our DFT code (54 atoms): 20 s on one H200.", "HSE06 relaxation, with a search for lower states, in our DFT code, 6 runs (54 atoms): 9 to 41 s each on one H200.", "HSE06 band edges of the host in our DFT code (2 atoms): 7 s on 16 vCPUs (AMD EPYC).", "DD-RSH-CAM single point, with a search for lower states, in our DFT code (54 atoms): 25 s on one H200.", "DD-RSH-CAM relaxation, with a search for lower states, in our DFT code, 6 runs (54 atoms): 16 to 40 s each on one H200.", "DD-RSH-CAM band edges of the host in our DFT code (2 atoms): 8 s on 16 vCPUs (AMD EPYC)."]}